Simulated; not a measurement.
{"formula": "MoS2", "space_group": "P6_3/mmc", "property": "a dopant's or impurity's charge states, levels and formation energy", "of": {"defect": "interstitial F"}, "series": ["Guests between the atoms in MoS2 (P6_3/mmc)", "F between the atoms in different crystals"], "results": {"r²SCAN+rVV10": {"method": {"name": "r²SCAN+rVV10 supercell at one k-point, searched from several starting structures in PBEsol, corrected for its size, and set against HSE06's band edges, with the energies of the states that are stable or nearly so from a larger supercell of 114 atoms at four k-points", "program": "VASP 6.6.1 for the supercells and the alignment of the band edges, and our DFT code for the host's permittivities, gap in HSE06 and competing phases, with our own scripts for the search, the relaxations and the size correction", "known_error": "As it's run here, against 10 measured levels of interstitials (all in Si or Ge), this method was 0.08 eV off on average, or 7% of the gap (18% at worst), where guessing mid-gap is 27% off. Any that it didn't find in the gap (2) count as at its edge. That passed our mark. The tests of the method as it's run here weren't blind: the calculation, and our rules for which values count, were refined after results on those cases had been seen, though nothing was fitted to them. Formation energies were checked only for 8 interstitial 3d metals in Si, and were 0.43 eV (16%) from measured ones on average, and mostly too low.", "formation_energies": "They are VASP's, all raised by 0.05 eV, which is our DFT code's difference from it on single points at a charge of −1, each with its own elements. That is because VASP's PAW files here are lighter."}, "values": {"host_band_gap_in_HSE06_eV": 1.48, "stable_charges": [1, -1], "further_charges_may_be_stable": true, "transition_levels": [{"charges": "+1/-1", "above_valence_band_eV": 0.18, "below_conduction_band_eV": 1.3}], "formation_energy_with_fermi_level_at_valence_band_top_eV": {"+1": 2.19, "-1": 2.55}, "formation_energy_with_fermi_level_in_mid_gap_eV": 1.81, "growth_for_these_energies": {"favours_the_defect": "most", "chemical_potentials_from_elements_at_0_K_eV": {"F": -2.67}, "in_equilibrium_with": ["elemental S", "solid MoF₆ from the Materials Project"]}}, "bader_charges": {"method": "Bader's partition of r²SCAN+rVV10's density in our DFT code, on VASP's structures and spins, in units of e. They are usually much smaller than formal charges.", "by_the_cell's_charge": {"+1": {"guest": -0.67, "nearest_neighbours": [{"element": "S", "count": 1, "mean_charge": 0.14, "in_the_perfect_crystal": -0.66}]}, "−1": {"guest": -0.7, "nearest_neighbours": [{"element": "S", "count": 6, "mean_charge": -0.57, "in_the_perfect_crystal": -0.66}]}}}, "second_code": {"method": "Our DFT code repeated the stable states in r²SCAN+rVV10 as single points on VASP's structures and spins, with its own PAW files and its own energies of the elements. It then searched each for a lower electronic state, with the spin free and the atoms held. The structures, the band edges, any change in a larger supercell and any hydrogen-like estimate are taken from the first calculation, so those aren't checked.", "levels_above_valence_band": {"(+1/−1)": {"VASP_eV": 0.18, "dft_eV": 0.21, "difference_as_percent_of_the_gap": 1.9}}, "formation_energy_from_the_elements_in_mid_gap": {"VASP_eV": -0.91, "dft_eV": -0.86, "difference_as_percent": 5.5}, "search_by_charge": {"+1": "It found no state more than 0.05 eV lower.", "−1": "It found no state more than 0.05 eV lower."}}}, "HSE06": {"method": {"name": "HSE06 supercell at one k-point, with the atoms relaxed from where r²SCAN+rVV10 left them after a search in PBEsol, and corrected for its size, with r²SCAN+rVV10's changes of energy in a larger supercell of 114 atoms at four k-points", "program": "Our DFT code, after the semilocal runs in VASP 6.6.1, with our own scripts for the search, the relaxations and the size correction", "known_error": "As it's run here, against 9 measured levels of interstitials (all in Si or Ge), this method was 0.13 eV off on average, or 12% of the gap (28% at worst), where guessing mid-gap is 26% off. Any that it didn't find in the gap (2) count as at its edge. That missed our pass mark, since it lacked over a fifth of the levels. It gave no value for 1 more. The tests of the method as it's run here weren't blind: the calculation, and our rules for which values count, were refined after results on those cases had been seen, though nothing was fitted to them."}, "values": {"host_band_gap_eV": 1.35, "stable_charges": [1, -1], "transition_levels": [{"charges": "+1/-1", "above_valence_band_eV": 0.26, "below_conduction_band_eV": 1.09}]}}, "DD-RSH-CAM": {"method": {"name": "DD-RSH-CAM supercell at one k-point, with the atoms relaxed from where r²SCAN+rVV10 left them after a search in PBEsol, and corrected for its size, with r²SCAN+rVV10's changes of energy in a larger supercell of 114 atoms at four k-points", "program": "Our DFT code, after the semilocal runs in VASP 6.6.1, with our own scripts for the search, the relaxations and the size correction", "known_error": "As it's run here, against 9 measured levels of interstitials (all in Si or Ge), this method was 0.23 eV off on average, or 20% of the gap (54% at worst), and mostly too high, where guessing mid-gap is 26% off. Any that it didn't find in the gap (2) count as at its edge. That missed our pass mark, since it lacked over a fifth of the levels. It gave no value for 1 more. The tests of the method as it's run here weren't blind: the calculation, and our rules for which values count, were refined after results on those cases had been seen, though nothing was fitted to them."}, "values": {"host_band_gap_eV": 1.38, "stable_charges": [1, -1], "transition_levels": [{"charges": "+1/-1", "above_valence_band_eV": 0.33, "below_conduction_band_eV": 1.04}]}}}, "agreement": "The functionals r²SCAN+rVV10, HSE06 and DD-RSH-CAM agree that this defect can turn positive (a donor level) or negative (an acceptor level), and that it is stable at a charge of +1 and −1. A level counts here however deep it is, and needn't dope the crystal. Further charges may be stable in r²SCAN+rVV10. The one level that can be compared is (+1/−1): r²SCAN+rVV10, HSE06 and DD-RSH-CAM put it 12%, 19% and 24% of the way up their gaps, and differ by 12% of the gap. These results aren't independent: the hybrids start from r²SCAN+rVV10's structures and spins, or from each other's, and try no other charge, and r²SCAN+rVV10 takes HSE06's band edges.", "formation_energy_from_the_elements_in_mid_gap": {"about": "The guest comes from its element at 0 K, and any atom that it replaces returns to its own, so no compound limits their chemical potentials. The Fermi level is in the middle of HSE06's gap, and each method has its own lowest charge there. The elements have r²SCAN's structures and magnetic orders in each method, but for weak moments and moves worth under 0.05 eV, and any change that r²SCAN found in a larger supercell is added in each. Unless it's noted otherwise, the r²SCAN and rev-vdW-DF2 values are VASP's, shifted by our DFT code's difference from it on single points in r²SCAN. The HSE06 value comes from the same code and supercells as its levels, with no dispersion forces. The rev-vdW-DF2 value comes from single points in VASP on r²SCAN's structures and spins, at each charge within 0.5 eV of the lowest in r²SCAN. HSE06's and rev-vdW-DF2's formation energies haven't been checked against measurements.", "r²SCAN+rVV10": {"program": "VASP, shifted towards our DFT code", "charge": -1, "energy_eV": -0.86}, "HSE06": {"program": "our DFT code", "charge": -1, "energy_eV": -0.44, "by_charge_with_fermi_level_at_valence_band_top_eV": {"+1": -0.28, "−1": 0.24}}, "rev-vdW-DF2": {"program": "VASP, shifted towards our DFT code", "charge": -1, "energy_eV": -0.99}, "agreement": {"on_the_sign": "they agree", "spread_eV": 0.55, "spread_as_percent_of_the_mean_size": 72}}, "explaining_quantities": {"about": "These are for the first supercell, and the charges that came out stable, except those whose energy is only an estimate. Each functional relaxes from the last one's structure, and stops once it's predicted to gain under 8 meV more (16 in r²SCAN, after its first step), so distances may be a few hundredths of an Å off its own minimum, or still the last one's. One k-point can split bonds that should be equal, by as much as 6% for a soft centre in a narrow gap, and so a splitting of that size doesn't show a real distortion. A guest's move off its site may be false too. Orbitals are Kohn–Sham ones at the supercell's one k-point, which misses the band edges, and count from that functional's own valence-band top with no correction for the cell's charge, so they aren't transition levels. The nearest atoms needn't all be bonded.", "host_band_edges_on_r²SCAN+rVV10's_structure_with_the_mean_potentials_aligned": {"r²SCAN+rVV10": {"valence_band_top_eV": 0.0, "conduction_band_bottom_eV": 1.02}, "HSE06": {"valence_band_top_eV": -0.29, "conduction_band_bottom_eV": 1.19}}, "host_static_permittivity_in_r²SCAN_principal_values": [5.8, 14.8, 14.8], "r²SCAN+rVV10": {"moments_and_shares": "within VASP's atomic spheres", "by_charge": {"+1": {"nearest_atoms_Å": {"S": [1.61, 2.69, 2.73, 2.76]}, "largest_move_of_a_host_atom_Å": 0.4, "the_cell's_moment_μB": 0, "highest_filled_orbital": {"eV": -0.27, "percent_on_the_guest": 0}, "lowest_empty_orbital": {"eV": 0.69, "percent_on_the_guest": 10}}, "-1": {"nearest_atoms_Å": {"S": [2.46, 2.47, 2.48, 2.48, 2.48, 2.49]}, "largest_move_of_a_host_atom_Å": 0.09, "the_cell's_moment_μB": 0, "highest_filled_orbital": {"eV": -0.28, "percent_on_the_guest": 2}, "lowest_empty_orbital": {"eV": 1.31, "percent_on_the_guest": 0}}}}, "HSE06": {"moments_and_shares": "Hirshfeld's and Voronoi's, in our DFT code", "by_charge": {"+1": {"nearest_atoms_Å": {"S": [1.56, 2.74, 2.76, 2.77]}, "largest_move_of_a_host_atom_Å": 0.38, "the_cell's_moment_μB": 0, "highest_filled_orbital": {"eV": -0.3, "percent_on_the_guest": 0}, "lowest_empty_orbital": {"eV": 1.25, "percent_on_the_guest": 4}}, "-1": {"no_atom_moved_in_this_functional": true, "nearest_atoms_Å": {"S": [2.47, 2.48, 2.49, 2.5, 2.5, 2.5]}, "largest_move_of_a_host_atom_Å": 0.09, "the_cell's_moment_μB": 0, "highest_filled_orbital": {"eV": -0.33, "percent_on_the_guest": 1}, "lowest_empty_orbital": {"eV": 1.77, "percent_on_the_guest": 0}}}}, "DD-RSH-CAM": {"moments_and_shares": "Hirshfeld's and Voronoi's, in our DFT code", "by_charge": {"+1": {"nearest_atoms_Å": {"S": [1.53, 2.75, 2.77, 2.78]}, "largest_move_of_a_host_atom_Å": 0.38, "the_cell's_moment_μB": 0, "highest_filled_orbital": {"eV": -0.3, "percent_on_the_guest": 0}, "lowest_empty_orbital": {"eV": 1.29, "percent_on_the_guest": 2}}, "-1": {"no_atom_moved_in_this_functional": true, "nearest_atoms_Å": {"S": [2.47, 2.48, 2.49, 2.5, 2.5, 2.5]}, "largest_move_of_a_host_atom_Å": 0.09, "the_cell's_moment_μB": 0, "highest_filled_orbital": {"eV": -0.32, "percent_on_the_guest": 1}, "lowest_empty_orbital": {"eV": 1.78, "percent_on_the_guest": 0}}}}}, "structure": {"host": {"relaxed_in": "r²SCAN+rVV10", "relaxed_by": "our DFT code", "cell": {"a": 3.173, "c": 12.436}, "sites": [["Mo", "2c", "1/3", "2/3", 0.25], ["S", "4f", "1/3", "2/3", 0.6249]], "starting_structure": "a measured one from the Crystallography Open Database"}, "defect_in_r²SCAN+rVV10": {"supercell_vectors_Å": [[9.52, 0.0, 0.0], [4.76, 8.244, 0.0], [0.0, 0.0, 12.436]], "the_16_nearest_atoms_from_the_guest_by_charge_Å": {"+1": [["S", 0.04, 0.04, -1.61], ["S", -1.56, -0.87, 2.01], ["S", 1.64, -0.87, 2.0], ["S", 0.04, 1.9, 2.0], ["S", -1.55, -2.7, -1.28], ["S", -3.14, 0.04, -1.28], ["S", 1.63, -2.71, -1.27], ["Mo", -1.61, -0.9, -2.88], ["S", -1.55, 2.8, -1.27], ["Mo", 1.7, -0.91, -2.88], ["S", 3.22, 0.04, -1.28], ["Mo", 0.04, 1.96, -2.87], ["S", 1.63, 2.8, -1.28], ["Mo", 0.04, 0.05, 3.54], ["S", 0.04, -3.61, 1.97], ["S", -3.13, 1.88, 1.97]], "-1": [["S", 0.01, -1.84, 1.62], ["S", -1.6, 0.95, 1.62], ["S", -1.61, -0.93, -1.64], ["S", 1.63, 0.95, 1.62], ["S", 1.62, -0.92, -1.64], ["S", 0.01, 1.87, -1.64], ["Mo", -1.58, -0.9, 3.15], ["Mo", 1.59, -0.9, 3.15], ["Mo", 0.01, 1.84, 3.15], ["Mo", 0.01, -1.82, -3.17], ["Mo", -1.57, 0.92, -3.17], ["Mo", 1.6, 0.93, -3.17], ["S", -3.16, -1.81, 1.59], ["S", 3.18, -1.81, 1.59], ["S", 0.01, -3.65, -1.61], ["S", -3.16, 1.84, -1.61]]}}}, "notes": {"on all the methods": ["Charges from +1 to −1 were calculated, in a supercell of 54 atoms whose images lie 9.5 Å apart. There, at one mean-value k-point, away from Γ, VASP relaxed 39 defect structures with PBEsol, and then, with r²SCAN+rVV10, the best at each charge that the defect held. A relaxation stops, often at its first step in the second functional, once it is predicted to gain under 4 meV more in the first or 8 meV in the second (16 after its first step), and that gain is counted. One that runs out of steps may have up to 50 meV left. The size correction (after Kumagai and Oba) uses a static permittivity of 5.8 to 14.8 by axis. That correction takes the crystal as uniform, and served for the search's comparisons of sites, structures and spins in PBEsol and r²SCAN+rVV10, and for relaxation energies. For the formation energies and levels it was then replaced, in each functional and supercell, by a like correction for a Gaussian charge in a stack of dielectric slabs, one for each layer, with 0.7 Å of vacuum between them and the same overall permittivities. That includes a dipole across the nearest gap between layers, whose size was matched to the far atoms' potentials. None of the tests against measurements used the slabs. Of the structures in PBEsol, 24 began from random places, at charges of +1 and −1, and one of these came to no usable end. Where PBEsol left other forms near the best there, the lowest few were relaxed in r²SCAN+rVV10 too. Last, four in PBEsol began from the best structure of a nearby charge. That stage found no clearly lower state that is counted. Since the first supercell's size can decide between close structures, one more of them, at a charge of −1, was relaxed in r²SCAN+rVV10 in a larger one too. No clearly lower state came of that.", "Each layer's mean position in its plane was held, since in a supercell one defect can make whole layers slide, as it couldn't in a large crystal.", "Only its likeliest places and some random ones were calculated, so a lower one may have been missed.", "A guest that takes a host atom's site, and leaves that atom between the others, can count as this defect too, but the search often misses such forms. The values aren't compared with those of the two as separate defects, which may cost less.", "Only the nearest neighbours are listed, so longer bonds may be left out.", "Every value leaves out spin–orbit coupling, which in r²SCAN+rVV10 hardly changes the host's gap.", "The host was relaxed with its symmetry kept. On a coarser k-mesh that both codes took, VASP's gap with the supercell's PAW files differs from our DFT code's in HSE06 by +0.013 eV (+0.9%), and in DD-RSH-CAM by +0.011 eV (+0.7%).", "DD-RSH-CAM's share of exact exchange comes from the electronic permittivity in r²SCAN, and wasn't made self-consistent. Fitted to the screening in the random-phase approximation on r²SCAN's bands, its inverse range is 1.39 Å⁻¹.", "The search can still miss a lower structure. In 91 settled defects of a random sample, twelve further random starting structures at each charge that they held lowered the least energy at some Fermi level by over 0.1 eV in 11, in r²SCAN's first supercell. The median of those falls was 0.4 eV (17% of the gap), and the largest 1.9 eV. Counting unstable charges too, 27 of 424 states fell by over 0.1 eV. This record's values include no such further random structures.", "To scale any error here, 0.1 eV is 6.8% of this crystal's gap in HSE06. The tests and other runs of ours that the methods' notes cite mostly used earlier builds of the programs."], "on r²SCAN+rVV10": ["Aligned by the mean electrostatic potential, HSE06's valence-band top lies 0.29 eV below r²SCAN+rVV10's, and its conduction-band bottom 0.17 eV above r²SCAN+rVV10's, whose gap is 1.02 eV with the supercell's settings. Unless it is said below, a deep level stays put while those edges move, so its depth changes by that edge's shift.", "With r²SCAN+rVV10, VASP also relaxed the states that are stable or nearly so in a larger supercell, of 114 atoms whose images lie 13.8 Å apart, and corrected them likewise. That changed their energies by 0.00 eV at +1, −0.01 eV at 0 and +0.02 eV at −1. In that cell they and the perfect crystal were last relaxed with four k-points in place of one, which by itself changed their energies by up to 0.01 eV. The results include those changes, while the structures are the first cell's. Any other charge takes the change of the nearest one that was repeated. Counting from the valence-band top, the first cell alone gave (+1/−1) at 0.17 eV.", "The level (+1/−1) takes more than one electron at once, but there the charge 0 lies 0.09 eV higher by a hydrogen-like estimate, so near that a negative U isn't shown.", "At a charge of −1, it has 6 S at 2.46 to 2.49 Å. At a charge of +1, it has 1 S at 1.61 Å.", "From its element at 0 K, whatever else that would form, it costs 2.67 eV less.", "F₂ is taken as no richer than at 1000 K and 1 bar, and all else is at 0 K.", "The chemical potentials rest on energies at 0 K in r²SCAN+rVV10, by our DFT code, of the elements, the host and any competing phases, each relaxed within its symmetry and searched for lower magnetic states in small cells. Those phases were picked from lists of known and predicted crystals by earlier calculations and learned potentials' estimates, so one may have been missed. Unmeasured cells that seem to be only the host with a little of the guest weren't counted.", "The potentials depend on a compound that is made of molecules, and is counted as a solid at 0 K. If it's a gas in a real growth, the defect's cost could differ by an eV or more."], "on HSE06": ["Our DFT code then relaxed the perfect cell and three of the defect's structures in HSE06, on the same lattice but without dispersion forces. The perfect cell's atoms moved by up to 0.02 Å, which gained 0.14 eV, and the defect's structures were given the same moves beforehand. The valence-band top and the gap of 1.35 eV are HSE06's by our DFT code for the crystal's own cell, whose atoms were relaxed likewise, but on a k-mesh and with its symmetry kept. That narrowed the gap by 0.13 eV.", "At each structure's end our DFT code searched for a lower electronic state, with the net spin free. The atoms were held in that search, so it can miss a state that is lower only once they have moved. For the states that count it found none more than 0.03 eV lower.", "With r²SCAN+rVV10, VASP also relaxed the states that are stable or nearly so in a larger supercell, of 114 atoms whose images lie 13.8 Å apart, and corrected them likewise. That changed their energies by 0.00 eV at +1, −0.01 eV at 0 and +0.02 eV at −1. In that cell they and the perfect crystal were last relaxed with four k-points in place of one, which by itself changed their energies by up to 0.01 eV. HSE06 wasn't run in that cell, and its energies at those charges are given the same changes. Any other charge takes the change of the nearest one that was repeated.", "As the Fermi level rises through the gap, the defect's charge goes from +1 to −1. (+1/−1) lies 0.26 eV above the valence-band top and 1.09 eV below the conduction-band bottom. It takes more than one electron at once (negative U), and there the charge 0 lies 0.17 eV higher by a hydrogen-like estimate.", "Counting from the valence-band top, the study from r²SCAN+rVV10's energies, in HSE06's gap of 1.48 eV on r²SCAN's structure, has (+1/−1) at 0.18 eV.", "At a charge of −1, it has 6 S at 2.47 to 2.50 Å. At a charge of +1, it has 1 S at 1.56 Å.", "The defect's own relaxation in HSE06 gained 0.07 eV at +1, 0.02 eV at 0 and 0.00 eV at −1."], "on DD-RSH-CAM": ["Our DFT code then relaxed the perfect cell and three of the defect's structures in DD-RSH-CAM, on the same lattice but without dispersion forces. The perfect cell's atoms moved by up to 0.02 Å, which gained 0.14 eV, and the defect's structures were given the same moves beforehand. The valence-band top and the gap of 1.38 eV are DD-RSH-CAM's by our DFT code for the crystal's own cell, whose atoms were relaxed likewise, but on a k-mesh and with its symmetry kept. That narrowed the gap by 0.11 eV. DD-RSH-CAM's share of exact exchange falls from 100% at short range to 8% at long range, which is the inverse of the crystal's electronic permittivity, and is half way between at 0.3 Å. Where a band edge is made of d levels whose shell isn't full, DD-RSH-CAM's gap can be far too wide: by 1 to 3 eV in the monoxides from MnO to NiO (Liu et al., 2020, J. Phys.: Condens. Matter 32, 015502). In our tests it is 0.7 eV too wide in TiO₂, whose shell is empty, and in LiCoO₂, whose cobalt has no moment, it is 6.5 eV where HSE06 gives 4.2.", "At each structure's end our DFT code searched for a lower electronic state, with the net spin free. The atoms were held in that search, so it can miss a state that is lower only once they have moved. For the states that count it found none more than 0.03 eV lower.", "With r²SCAN+rVV10, VASP also relaxed the states that are stable or nearly so in a larger supercell, of 114 atoms whose images lie 13.8 Å apart, and corrected them likewise. That changed their energies by 0.00 eV at +1, −0.01 eV at 0 and +0.02 eV at −1. In that cell they and the perfect crystal were last relaxed with four k-points in place of one, which by itself changed their energies by up to 0.01 eV. DD-RSH-CAM wasn't run in that cell, and its energies at those charges are given the same changes. Any other charge takes the change of the nearest one that was repeated.", "As the Fermi level rises through the gap, the defect's charge goes from +1 to −1. (+1/−1) lies 0.33 eV above the valence-band top and 1.04 eV below the conduction-band bottom. It takes more than one electron at once (negative U), and there the charge 0 lies 0.25 eV higher by a hydrogen-like estimate.", "Counting from the valence-band top, the study from r²SCAN+rVV10's energies, in HSE06's gap of 1.5 eV, has (+1/−1) at 0.18 eV. That puts (+1/−1) 1.30 eV below HSE06's conduction-band bottom.", "At a charge of −1, it has 6 S at 2.47 to 2.50 Å. At a charge of +1, it has 1 S at 1.53 Å.", "The defect's own relaxation in DD-RSH-CAM gained 0.11 eV at +1, 0.02 eV at 0 and 0.00 eV at −1."]}, "run_times": ["HSE06 single point, with a search for lower states, in our DFT code (54 atoms): 591 s on 8 vCPUs (AMD EPYC).", "HSE06 relaxation, with a search for lower states, in our DFT code (54 atoms): 285 s on 8 vCPUs (Intel Xeon).", "HSE06 band edges of the host in our DFT code, 2 runs (6 atoms): 8 to 14 s each on 16 vCPUs (AMD EPYC).", "HSE06 relaxation of the host's own cell in our DFT code (6 atoms): 13 s on 8 vCPUs (AMD EPYC).", "HSE06 relaxation, with a search for lower states, in our DFT code, 3 runs (55 atoms): 15 to 21 s each on one H200.", "DD-RSH-CAM single point, with a search for lower states, in our DFT code (54 atoms): 764 s on 8 vCPUs (AMD EPYC).", "DD-RSH-CAM relaxation, with a search for lower states, in our DFT code (54 atoms): 712 s on 8 vCPUs (Intel Xeon).", "DD-RSH-CAM band edges of the host in our DFT code, 2 runs (6 atoms): 14 to 20 s each on 16 vCPUs (AMD EPYC, Intel Xeon).", "DD-RSH-CAM relaxation of the host's own cell in our DFT code (6 atoms): 11 s on 8 vCPUs (AMD EPYC).", "DD-RSH-CAM relaxation, with a search for lower states, in our DFT code, 3 runs (55 atoms): 25 to 31 s each on one H200.", "HSE06 single point of a reference in our DFT code (2 atoms): 5 s on 8 vCPUs (AMD EPYC).", "r²SCAN+rVV10 single point, with a search for lower states, in our DFT code, 3 runs (54 to 55 atoms): 87 to 307 s each on 8 vCPUs (AMD EPYC, Intel Xeon).", "r²SCAN+rVV10 single point of a reference in our DFT code (2 atoms): 4 s on 8 vCPUs (AMD EPYC)."]}